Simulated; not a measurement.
{"formula": "Ta5Ge3C", "space_group": "P6_3/mcm", "property": "orbital make-up of the electronic states", "method": {"name": "r²SCAN, with Löwdin's projections of the states", "program": "our DFT code", "known_error": "In our tests on 61 crystals, our DFT code and VASP agreed within 0.05 eV on a centre and 1 point on a share nine times in ten, but another choice of orbitals often changes a share by 10 to 60% of itself, and typically moves a centre by 0.1 eV, or by 0.3 for an early metal's d and 0.7 for a metal's p."}, "notes": ["Our DFT code projects the states on free atoms' orbitals, made orthogonal by Löwdin's method, and our own script averages over energy, so counts and shares are approximate.", "A shell's centre is the mean energy of the middle 80% of its filled states, over all its element's atoms, and its marks are the means around their 10% and 90% points. Its count includes its share of the bonds, so a formally empty shell has one too.", "Energies are from the Fermi level, and states are counted down to −17 eV. A shell may have gaps between its marks, so its centre is a mean and needn't be a level. Weight in a distant band can pull a mark far out, and the centre too.", "Densities of states are of both spins, and are converged to about 5%, except beside narrow peaks and in dips. Those at the Fermi level are averaged over about 0.1 eV, so beside a steep edge they take in its tail.", "The rest of the states lies in shells that aren't named, such as most elements' outer s, or in no orbital, as between the atoms. Most metals' empty p shells aren't projected on, so their neighbours' counts and shares take in part of that weight.", "These states are calculated without spin–orbit coupling, which would split Ta 5d."], "values": {"filled_shells": {"Ta 5d": {"electrons_per_atom": 4.1, "centre_eV": -3.26, "lower_mark_eV": -7.9, "upper_mark_eV": -0.7}, "Ge 4s": {"electrons_per_atom": 1.3, "centre_eV": -10.1, "lower_mark_eV": -11.6, "upper_mark_eV": -6.1}, "Ge 4p": {"electrons_per_atom": 2.9, "centre_eV": -4.29, "lower_mark_eV": -7.2, "upper_mark_eV": -2.2}, "C 2p": {"electrons_per_atom": 3.3, "centre_eV": -4.81, "lower_mark_eV": -6.9, "upper_mark_eV": -2.1}}, "states_at_the_fermi_level_per_eV_per_atom": 0.31, "mean_states_per_eV_per_atom_in_ranges_from_the_fermi_level": {"−1.5 to 0 eV": 0.4, "−0.3 to 0 eV": 0.48, "0 to 0.3 eV": 0.3, "0 to 1.5 eV": 0.46}, "shares_at_the_fermi_level_percent": {"Ta 5d": 80, "Ge 4p": 8, "C 2p": 4, "Ge 4s": 1, "the rest": 6}, "states_at_the_fermi_level_per_eV_per_atom_of_its_element": {"Ta 5d": 0.44, "Ge 4s": 0.011, "Ge 4p": 0.078, "C 2p": 0.1}}, "structure": {"cell": {"a": 7.554, "c": 5.498}, "sites": [["Ta", "4d", "1/3", "2/3", 0], ["Ta", "6g", 0.2302, 0, 0.25], ["Ge", "6g", 0.5944, 0, 0.25], ["C", "2b", 0, 0, 0]], "relaxed_in": "r²SCAN", "starting_structure": "a calculated one from the Open Quantum Materials Database"}, "ground_state": {"method": "r²SCAN", "program": "our DFT code", "energy_above_hull_meV_per_atom": 4, "magnetic_order": "none"}, "notes_on_the_results": {"notes": ["Within 1.5 eV of the Fermi level the density of states, per eV and atom and averaged over about 0.1 eV, is highest (0.64) at the upper end of that range. Within 1.5 eV of the Fermi level it is lowest (0.27) at −0.85 eV."]}, "run_times": {"this_property": ["Our DFT code, r²SCAN single point with density of states (18 atoms, 252 k-points, 1,200-point k-mesh for the density of states): 30 s on 16 vCPUs (AMD EPYC)."]}}